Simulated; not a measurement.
{"formula": "BaIr2Sn2", "space_group": "P4/nmm", "property": "Mössbauer parameters", "of": {"nucleus": "193Ir"}, "method": {"name": "r²SCAN", "program": "dft", "known_error": "These runs use's own PAW data, which differ from the ground state's."}, "notes": ["Spin–orbit coupling is left out, which can move the gradients at and beside Ir and Sn. In our tests it moved some heavy elements' by next to nothing, and Bi's in Bi₂Se₃ by over half.", "The line was fitted to shifts from −2.26 to +0.26 mm/s, so one outside that range may be further off."], "structure": {"origin_choice": 2, "cell": {"a": 4.592, "c": 11.035}, "sites": [["Ba", "2c", 0.25, 0.25, 0.2459], ["Ir", "2a", 0.75, 0.25, 0], ["Ir", "2c", 0.25, 0.25, 0.6276], ["Sn", "2b", 0.75, 0.25, 0.5], ["Sn", "2c", 0.25, 0.25, 0.8755]], "relaxed_in": "r²SCAN", "starting_structure": "a calculated one from the Open Quantum Materials Database"}, "values": {"sites": {"Ir1": {"isomer_shift_mm_per_s": -0.69, "quadrupole_splitting_mm_per_s": 0.74, "Vzz_1e21_V_per_m2": 4.82, "asymmetry": 0, "Vzz_axis": "along c"}, "Ir2": {"isomer_shift_mm_per_s": 0.29, "quadrupole_splitting_mm_per_s": -1.83, "Vzz_1e21_V_per_m2": -11.9, "asymmetry": 0, "Vzz_axis": "along c (towards a neighbouring Sn)"}}, "mean_isomer_shift_mm_per_s": -0.2}, "ground_state": {"method": "r²SCAN", "program": "dft", "energy_above_hull_meV_per_atom": 14, "magnetic_order": "none"}, "notes_on_the_results": {"notes": ["The parameters are for atoms at rest. Velocities are for the γ ray of 73 keV. The splitting has the sign of eQVzz, for the ground level's tabulated quadrupole moment Q of +751 mb (Stone, IAEA, INDC(NDS)-0833, 2021). A site's number counts its element's sites in the structure's order.", "By Löwdin's projections in the DFT code, Ir1's d orbitals hold 8.19 electrons, and dxy + dx²−y² − (dxz + dyz)/2 − dz² is −0.25, with z along the axis of Vzz; Ir2's d orbitals hold 8.27 electrons, and dxy + dx²−y² − (dxz + dyz)/2 − dz² is 0.00, with z along the axis of Vzz. These counts move charge from anions to cations, so they compare only between sites with like neighbours, and to about 0.03 electron. A positive imbalance makes Vzz more positive, but uneven p orbitals, which aren't counted, often outweigh it.", "The isomer shift is against Ir metal, from the density at the nucleus by a straight line that is fitted to the measured shifts of 7 sites. So few sites make the known error itself unsure, and five of them are complex ions, which we calculated in salts of our own choice."]}, "run_times": {"this_property": ["r²SCAN single point with electric field gradients (10 atoms, 1,620 k-points): 54 s on 4 vCPUs (Intel Xeon).", "r²SCAN single point with electric field gradients on a coarser k-mesh as a check (10 atoms, 784 k-points): 78 s on 4 vCPUs (Intel Xeon).", "r²SCAN single point (10 atoms, 384 k-points): 20 s on 4 vCPUs (AMD EPYC).", "Together these used 10 vCPU-minutes."]}}